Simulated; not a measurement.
{"formula": "Ba2AlF7", "space_group": "C2/c", "property": "refractive index and optical absorption", "method": {"name": "r²SCAN by independent particles, moved to HSE06's gap, without excitons, local fields, phonons or spin–orbit coupling", "program": "dft", "known_error": "In our tests on 54 crystals with direct gaps over 1.2 eV, it missed the refractive index measured below the gap by 3% on average, while Abbe numbers were about a quarter too high, and absorption near the edge was often only half the measured."}, "notes": ["The onsets rest on HSE06's gap, which is too narrow in such halides, and leave out excitons, which lower a real edge and so take back part of that error. In our tests on five, that gap lay from 1.5 eV under the measured edge of absorption to 0.3 above it.", "The remaining notes are on the crystal's structure and ground state.", "The gap of a halide in r²SCAN is typically 25 to 35% too narrow, by our tests."], "structure": {"cell": {"a": 12.154, "b": 8.243, "c": 8.704, "beta": 132.98}, "sites": [["Ba", "8f", 0.1564, 0.1582, 0.218], ["Al", "4e", 0, 0.5865, 0.25], ["F", "4e", 0, 0.375, 0.25], ["F", "8f", 0.0951, 0.2929, 0.7113], ["F", "8f", 0.138, 0.0854, 0.4995], ["F", "8f", 0.1529, 0.4209, 0.028]], "relaxed_in": "r²SCAN", "starting_structure": "a calculated one from the Alexandria database"}, "values": {"refractive_index_at_long_wavelengths": 1.48, "electronic_permittivity": 2.18, "refractive_index_at_589_nm": 1.48, "birefringence_at_long_wavelengths": 0.009, "birefringence_at_589_nm": 0.009, "abbe_number": 98, "onset_of_direct_absorption_at_1_per_μm_eV": 9.02, "onset_above_band_gap_eV": 0.19, "onset_of_direct_absorption_at_10_per_μm_eV": 9.89, "direct_absorption_at_589_nm_per_μm": 0, "efficiency_of_an_ideal_solar_cell_0.5_μm_thick_by_direct_absorption_percent": 0.0}, "ground_state": {"method": "r²SCAN", "program": "dft", "energy_above_hull_meV_per_atom": 78, "magnetic_order": "none"}, "notes_on_the_results": {"notes": ["Every transition is moved up by 1.32 eV, which makes the least direct gap 8.83 eV, as in HSE06. That is also its band gap.", "The transition across r²SCAN's least direct gap, at Γ, is forbidden or nearly so: its Kane energy 2|p|²/m is under 0.01 eV. The first transition at that point whose mean Kane energy is 1 eV or more lies 0.07 eV higher.", "Some polarisation reaches 1 per μm at 8.92 eV, and at 9.07 eV all of them do, a spread of 0.15 eV. The first polarisation lies perpendicular to the ab plane and the last along a, 89° apart.", "Up to 16 eV, the mean ε₂, smoothed by 0.1 eV, has peaks of 2.4 at 12.5 eV and 1.6 at 15.0 eV."]}, "run_times": {"this_property": ["HSE06 single point with band energies (20 atoms, 3×3×3 k-mesh, bands at 5 k-points): 26 s on 16 vCPUs (AMD EPYC).", "r²SCAN single point with independent-particle optics, 2 runs (20 atoms, 60 k-points): 26 s (1 k-point for the optics, 73 empty bands) and 11 min (100 empty bands, k·p interpolation between the k-points) on 4 vCPUs (AMD EPYC).", "Together these used 53 vCPU-minutes."]}}